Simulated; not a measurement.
{"property": "hyperfine couplings of a paramagnetic defect, as ESR and ENDOR would see them", "host": "monoclinic HfO₂", "formula": "HfO2", "defect": "an interstitial Au", "symbol": "Au_i", "charge": 0, "spin_S": "1/2", "method": "Every coupling is calculated by DFT, and not measured, in the plane-wave PAW program VASP 6.6.1 (a patched build), with the tensors as in Szász, Hornos, Marsman and Gali (Phys. Rev. B 88, 075202). Each is under its method's name: the screened hybrid HSE06; DD-PBE0, an unscreened hybrid with a share of 1/ε∞ = 0.22 of exact exchange (with ε∞ from r²SCAN in our DFT code); the meta-GGA r²SCAN; or the GGA PBEsol. With less exact exchange a trapped carrier tends to spread further. The cell has 144 sites, on r²SCAN's lattice from our DFT code, with the Γ point alone, a cutoff of 400 eV and the PAW files Au, Hf_sv and O. The starting structure and the spin came from an earlier search over sites, shapes and spins, in r²SCAN and HSE06 in our DFT code. HSE06 relaxed it at that spin, aiming at forces under 0.05 eV/Å. Each method was then made self-consistent at that one structure and spin, from HSE06's orbitals. The contact term includes VASP's perturbative term for the core's polarisation at Au and O, which VASP finds with a GGA's potential in every method. It leaves out the frozen core's polarisation at Hf. No quadrupole coupling is given for Au and Hf, as the field gradient there depends too much on the PAW file or on spin–orbit coupling. The calculation is scalar-relativistic, with no spin–orbit coupling, and so has no g shift and no orbital term. It has no vibrations either. Nuclear spins, moments and abundances are from EasySpin's table, after Stone (IAEA INDC(NDS)-0658 and 0650).", "lab_check": "For transition-metal guests' own nuclei, the method missed its check against 28 measured couplings: HSE06's median error in a coupling's size was 39%, with 8 within 30%. DD-PBE0's was 39%, r²SCAN's 51% and PBEsol's 48%. Even the 16 d³ and d⁵ ions of V to Fe, which have little orbital moment, were all too small in size in HSE06, by 30 to 57%. The 5 d⁷ and d⁸ ions of Co, Ni and Cu, whose orbital term is left out, were all too large, by 15 to 216%. For nuclei other than transition-metal guests' own, the method passed its check against 73 measured couplings of 45 centres: HSE06's median error in a coupling's size was 7%, with 65 within 30%. DD-PBE0's was 7%, r²SCAN's 10% and PBEsol's 19%. HSE06's median error in 16 measured quadrupole couplings' sizes was 8%, and 58 of 71 centres had the point group of their source's model. Signs weren't checked, and many of the measured values were read from abstracts or from others' tables. Another 8 measured centres have no finished calculation.", "known_error": "In tests in HSE06 on a few centres, the largest coupling of the atom with the most spin changed by up to 7% in a cell twice as large (5 centres, in SiC, AlN, Si₃N₄ and HfO₂), by up to 3% with a higher cutoff and finer grids (9 centres), and by under 1% when relaxed further (10). In the first two of those tests, weaker couplings changed by up to 11% and 6%. All of those were at the Γ point. For five more centres in smaller cells of InGaZnO₄, In₂O₃ and ZnO, three of them at a mean-value point, the higher cutoff and finer grids changed none by over 4%. In narrower gaps the spin reaches further, and the errors are larger: for Se⁺ in Si, in PBEsol, 512 sites on a mesh changed the nearest Si's coupling by about 20%, and a weaker one by over a factor of two. Each PAW file was tested on a few small radicals or free ions, against all-electron X2C in PySCF in the same functional, with the coupling's operator by our own code. Each isotope below has VASP's error in a for the worst test with s-like spin, and for the worst with pure p or d spin, whose a comes from polarisation alone, where there was such a test. Those errors are percentages of the all-electron HSE06 value, and a positive one lies on the side away from zero. With p or d spin, much of r²SCAN's and PBEsol's difference from HSE06 in a is this error in the core's treatment, so b and the atoms' spins compare the functionals more fairly. The field gradients weren't tested in that way. Quadrupole couplings of B, Zn, Ga, Ge and In may be somewhat off. Searching 47 defects again, with three times the random moves, found a state that was over 0.1 eV lower at 5 of their 154 stable charges (3%), all in oxides.", "definitions": "Couplings are for H = S·A·I, with the state's whole spin S, and include the sign of the isotope's magnetic moment. The isotropic part a is the contact term. The axial part b is half of the dipolar principal value of largest size, so an axial tensor has a + 2b along its axis and a − b across it. At g = 2, 28.0 MHz splits a line by 1 mT. Vzz is the electric field gradient's principal value of largest size, and η is |Vxx − Vyy|/|Vzz|. In the methods other than HSE06, b and Vzz are from the principal values whose axes lie nearest to HSE06's. An atom's spin is the net spin, in electrons, of all the space that is nearer to it than to any other atom, so a vacancy's is shared among its neighbours. The parts by angular momentum are those within its PAW sphere, which misses much of a diffuse orbital and can take in some of a neighbour's. Places are in Å from the defect's middle. They and the axes are in the Cartesian frame of the primitive cell below. A small v is a vacancy.", "notes": ["In the search this charge was never the lowest, at any Fermi level in the gap, so it would be seen only out of equilibrium, as after light or irradiation."], "structure_in_HSE06": {"in_words": "One Au lies between the sites, with 6 O at 2.17 to 2.71 Å and 4 Hf at 2.59 to 2.81 Å.", "atoms_as_element_x_y_z_spin": ["Au 0.00 0.00 0.00 0.29", "O -1.24 1.75 0.33 0.07", "O -0.74 -1.58 1.44 0.18", "O 1.97 0.97 -0.83 0.08", "O 1.41 1.12 1.86 0.02", "Hf -2.39 -0.14 0.98 0.01", "Hf 1.21 -0.54 -2.28 0.07", "O -0.53 0.63 -2.51 0.04", "O 0.07 -2.17 -1.61 0.06", "Hf 0.72 2.64 0.47 0.01", "Hf 0.72 -2.69 0.38 0.05", "O 2.40 -1.61 -0.59 0.04"]}, "spin_on_all_atoms_by_element": {"HSE06": {"Au": 0.29, "Hf": 0.17, "O": 0.54}, "DD-PBE0": {"Au": 0.29, "Hf": 0.17, "O": 0.54}, "r²SCAN": {"Au": 0.28, "Hf": 0.17, "O": 0.55}, "PBEsol": {"Au": 0.27, "Hf": 0.18, "O": 0.56}}, "isotopes": {"¹⁹⁷Au": {"I": "3/2", "γ/2π_MHz/T": 0.741, "Q_barn": 0.547, "natural_abundance_percent": 100.0, "tests_on_radicals": {"with pure d spin": {"all_electron_a_in_HSE06_MHz": -179, "VASP's_error_percent": {"HSE06": -9, "PBEsol": 14}}, "with s-like spin": {"all_electron_a_in_HSE06_MHz": 2786, "VASP's_error_percent": {"HSE06": 5, "r²SCAN": 8, "PBEsol": 12}}, "VASP's_error_in_b_in_HSE06_percent": 25}}, "¹⁷O": {"I": "5/2", "γ/2π_MHz/T": -5.774, "Q_barn": -0.0256, "natural_abundance_percent": 0.038, "tests_on_radicals": {"with s-like spin": {"all_electron_a_in_HSE06_MHz": -275, "VASP's_error_percent": {"HSE06": 3, "r²SCAN": 15, "PBEsol": 6}}, "with pure p spin": {"all_electron_a_in_HSE06_MHz": -58.8, "VASP's_error_percent": {"HSE06": 5, "r²SCAN": 69, "PBEsol": 19}}, "VASP's_error_in_b_in_HSE06_percent": 2}}, "¹⁷⁷Hf": {"I": "7/2", "γ/2π_MHz/T": 1.728, "Q_barn": 3.37, "natural_abundance_percent": 18.6, "tests_on_radicals": {"with pure d spin": "none", "with s-like spin": {"all_electron_a_in_HSE06_MHz": 511, "VASP's_error_percent": {"HSE06": 10, "r²SCAN": 10, "PBEsol": 12}}, "VASP's_error_in_b_in_HSE06_percent": -7}}}, "about_the_shells": "No symmetry was imposed on the runs. The approximate point group has those of the crystal's operations that keep the nearby atoms within 0.07 Å (0.2 Å in a flexible network, if its bonds match), and the main spins and their couplings within 15%, in HSE06 or on a mesh if one was run. Spins and tensors are averaged over it, since the supercell and its k-point often have less symmetry than the defect. Where they split like nuclei by more than that, the group found is too low. A shell is the nuclei of one element that lie about as far from the defect's middle and whose principal values match within about 5% of the largest, by symmetry or by chance. Its values are their mean, and its place, neighbours and axis are those of one of them. Only the defect's own atoms, those with the most spin and the most strongly coupled are given, and none that lies nearly as close to the defect's image in the next cell. The values are for one frozen structure, whose spin can be gathered on fewer atoms than ESR finds. A real centre that hops or tunnels between like distortions shows their average, and one on another of the host's sites may differ.", "approximate_point_group": "C1", "shells": [{"nucleus": "¹⁹⁷Au", "count": 1, "role": "the defect's own and the one with the most spin in HSE06", "place_Å": "0.00 0.00 0.00", "neighbours": "3 O at 2.17 to 2.35 Å and 4 Hf at 2.59 to 2.81 Å", "spin_on_each_atom": {"HSE06": 0.289, "DD-PBE0": 0.288, "r²SCAN": 0.281, "PBEsol": 0.269}, "spin_in_its_sphere_in_HSE06": {"s": 0.232, "p": 0.014, "d": 0.01}, "isotropic_a_MHz": {"HSE06": 1614, "DD-PBE0": 1602, "r²SCAN": 1648, "PBEsol": 1496}, "core's_part_of_a_in_HSE06_MHz": 6.91, "axial_b_MHz": {"HSE06": 4.32, "DD-PBE0": 4.2, "r²SCAN": 3.62, "PBEsol": 3.14}, "principal_values_in_HSE06_MHz": [1623, 1610, 1609]}, {"nucleus": "¹⁷O", "count": 1, "place_Å": "-0.74 -1.58 1.44", "from_the_nearest_atom_with_the_most_spin_Å": 2.26, "neighbours": "3 Hf at 2.12 to 2.23 Å and 1 Au at 2.26 Å", "spin_on_each_atom": {"HSE06": 0.184, "DD-PBE0": 0.183, "r²SCAN": 0.186, "PBEsol": 0.176}, "spin_in_its_sphere_in_HSE06": {"s": 0.007, "p": 0.16}, "isotropic_a_MHz": {"HSE06": -50.0, "DD-PBE0": -48.4, "r²SCAN": -58.2, "PBEsol": -37.3}, "core's_part_of_a_in_HSE06_MHz": 27.3, "axial_b_MHz": {"HSE06": -31.7, "DD-PBE0": -31.5, "r²SCAN": -31.8, "PBEsol": -28.8}, "principal_values_in_HSE06_MHz": [-113, -18.4, -18.2], "axis_of_b_in_HSE06": "0.39 0.66 -0.64", "quadrupole_coupling_eQVzz/h_MHz": {"HSE06": -2.72, "DD-PBE0": -2.73, "r²SCAN": -2.8, "PBEsol": -2.82}, "η_in_HSE06": 0.58}, {"nucleus": "¹⁷O", "count": 1, "place_Å": "1.97 0.97 -0.83", "from_the_nearest_atom_with_the_most_spin_Å": 2.35, "neighbours": "4 Hf at 2.06 to 2.46 Å and 1 Au at 2.35 Å", "spin_on_each_atom": {"HSE06": 0.084, "DD-PBE0": 0.084, "r²SCAN": 0.083, "PBEsol": 0.084}, "spin_in_its_sphere_in_HSE06": {"s": 0.007, "p": 0.061}, "isotropic_a_MHz": {"HSE06": -63.1, "DD-PBE0": -62.1, "r²SCAN": -63.3, "PBEsol": -53.7}, "core's_part_of_a_in_HSE06_MHz": 9.68, "axial_b_MHz": {"HSE06": -12.3, "DD-PBE0": -12.3, "r²SCAN": -12.1, "PBEsol": -11.9}, "principal_values_in_HSE06_MHz": [-87.7, -51.0, -50.8], "axis_of_b_in_HSE06": "0.91 0.28 -0.32", "quadrupole_coupling_eQVzz/h_MHz": {"HSE06": -1.35, "DD-PBE0": -1.35, "r²SCAN": -1.37, "PBEsol": -1.43}, "η_in_HSE06": 0.88}, {"nucleus": "¹⁷O", "count": 1, "place_Å": "-1.24 1.75 0.33", "from_the_nearest_atom_with_the_most_spin_Å": 2.17, "neighbours": "3 Hf at 2.15 to 2.31 Å and 1 Au at 2.17 Å", "spin_on_each_atom": {"HSE06": 0.068, "DD-PBE0": 0.069, "r²SCAN": 0.073, "PBEsol": 0.073}, "spin_in_its_sphere_in_HSE06": {"s": 0.003, "p": 0.06}, "isotropic_a_MHz": {"HSE06": -25.2, "DD-PBE0": -24.8, "r²SCAN": -29.0, "PBEsol": -22.9}, "core's_part_of_a_in_HSE06_MHz": 10.1, "axial_b_MHz": {"HSE06": -12.4, "DD-PBE0": -12.4, "r²SCAN": -12.9, "PBEsol": -12.2}, "principal_values_in_HSE06_MHz": [-50.0, -13.1, -12.6], "axis_of_b_in_HSE06": "-0.58 0.72 0.38", "quadrupole_coupling_eQVzz/h_MHz": {"HSE06": -2.97, "DD-PBE0": -2.98, "r²SCAN": -2.88, "PBEsol": -2.98}, "η_in_HSE06": 0.49}, {"nucleus": "¹⁷O", "count": 1, "place_Å": "0.07 -2.17 -1.61", "from_the_nearest_atom_with_the_most_spin_Å": 2.71, "neighbours": "3 Hf at 2.03 to 2.16 Å", "spin_on_each_atom": {"HSE06": 0.059, "DD-PBE0": 0.059, "r²SCAN": 0.057, "PBEsol": 0.057}, "spin_in_its_sphere_in_HSE06": {"s": 0.002, "p": 0.04}, "isotropic_a_MHz": {"HSE06": -15.5, "DD-PBE0": -14.9, "r²SCAN": -17.0, "PBEsol": -9.77}, "core's_part_of_a_in_HSE06_MHz": 6.88, "axial_b_MHz": {"HSE06": -8.48, "DD-PBE0": -8.44, "r²SCAN": -8.3, "PBEsol": -7.86}, "principal_values_in_HSE06_MHz": [-32.5, -7.08, -7.02], "axis_of_b_in_HSE06": "-0.18 0.76 0.62", "quadrupole_coupling_eQVzz/h_MHz": {"HSE06": -0.86, "DD-PBE0": -0.84, "r²SCAN": -0.81, "PBEsol": -0.71}, "η_in_HSE06": 0.78}, {"nucleus": "¹⁷⁷Hf", "count": 1, "place_Å": "3.43 2.09 -1.76", "from_the_nearest_atom_with_the_most_spin_Å": 4.39, "neighbours": "7 O at 2.03 to 2.29 Å", "spin_on_each_atom": {"HSE06": 0.012, "DD-PBE0": 0.012, "r²SCAN": 0.013, "PBEsol": 0.015}, "spin_in_its_sphere_in_HSE06": {"s": 0.001, "p": 0.001, "d": 0.012}, "isotropic_a_MHz": {"HSE06": 28.8, "DD-PBE0": 29.2, "r²SCAN": 26.7, "PBEsol": 30.4}, "axial_b_MHz": {"HSE06": 1.51, "DD-PBE0": 1.53, "r²SCAN": 1.39, "PBEsol": 1.63}, "principal_values_in_HSE06_MHz": [31.8, 27.6, 27.0], "axis_of_b_in_HSE06": "0.68 0.66 -0.34"}, {"nucleus": "¹⁷O", "count": 1, "place_Å": "-0.53 0.63 -2.51", "from_the_nearest_atom_with_the_most_spin_Å": 2.65, "neighbours": "3 Hf at 2.08 to 2.12 Å", "spin_on_each_atom": {"HSE06": 0.035, "DD-PBE0": 0.035, "r²SCAN": 0.036, "PBEsol": 0.036}, "spin_in_its_sphere_in_HSE06": {"s": 0.002, "p": 0.021}, "isotropic_a_MHz": {"HSE06": -17.5, "DD-PBE0": -17.3, "r²SCAN": -19.1, "PBEsol": -14.9}, "core's_part_of_a_in_HSE06_MHz": 3.39, "axial_b_MHz": {"HSE06": -4.54, "DD-PBE0": -4.56, "r²SCAN": -4.69, "PBEsol": -4.58}, "principal_values_in_HSE06_MHz": [-26.6, -13.1, -12.9], "axis_of_b_in_HSE06": "-0.02 -0.15 0.99", "quadrupole_coupling_eQVzz/h_MHz": {"HSE06": 1.26, "DD-PBE0": 1.22, "r²SCAN": 1.07, "PBEsol": 1.07}, "η_in_HSE06": 0.45}, {"nucleus": "¹⁷O", "count": 1, "place_Å": "2.40 -1.61 -0.59", "from_the_nearest_atom_with_the_most_spin_Å": 2.95, "neighbours": "4 Hf at 2.13 to 2.33 Å", "spin_on_each_atom": {"HSE06": 0.042, "DD-PBE0": 0.041, "r²SCAN": 0.04, "PBEsol": 0.039}, "spin_in_its_sphere_in_HSE06": {"s": 0.002, "p": 0.023}, "isotropic_a_MHz": {"HSE06": -12.6, "DD-PBE0": -12.2, "r²SCAN": -13.7, "PBEsol": -8.56}, "core's_part_of_a_in_HSE06_MHz": 3.89, "axial_b_MHz": {"HSE06": -5.07, "DD-PBE0": -5.06, "r²SCAN": -5.07, "PBEsol": -4.77}, "principal_values_in_HSE06_MHz": [-22.7, -7.55, -7.46], "axis_of_b_in_HSE06": "0.81 -0.49 -0.31", "quadrupole_coupling_eQVzz/h_MHz": {"HSE06": 0.33, "DD-PBE0": 0.32, "r²SCAN": 0.33, "PBEsol": 0.26}, "η_in_HSE06": 0.92}], "agreement_between_methods": {"about": "Each is against HSE06. The overlap is 1 − Σ|s − s′|/Σ(|s| + |s′|) over all atoms, and is 1 where their spins are the same. The counts and the mean are over the shells above that have a principal value of 5 MHz or more in HSE06, and the mean is of the changes' sizes, in the principal value whose axis lies nearest to that of HSE06's largest. DD-PBE0 has nearly HSE06's share of exact exchange in this host, so their agreement is little test.", "DD-PBE0": {"overlap_of_the_atoms'_spins": 1.0, "shells_with_the_same_sign_of_a": "8 of 8", "same_strongest_shell": true, "mean_change_in_the_largest_principal_value_percent": 1}, "r²SCAN": {"overlap_of_the_atoms'_spins": 0.98, "shells_with_the_same_sign_of_a": "8 of 8", "same_strongest_shell": true, "mean_change_in_the_largest_principal_value_percent": 5}, "PBEsol": {"overlap_of_the_atoms'_spins": 0.95, "shells_with_the_same_sign_of_a": "8 of 8", "same_strongest_shell": true, "mean_change_in_the_largest_principal_value_percent": 12}}, "host_crystal": {"space_group": "P2_1/c", "primitive_cell_Å": ["5.1136 0.0000 -0.0068", "0.0000 5.1816 0.0000", "-0.8647 0.0000 5.2237"], "supercell_matrix": [[-1, 2, -1], [1, 2, 1], [2, -1, -1]], "nearest_image_Å": 12.4}, "run_times": ["a rough start in PBEsol or PBEsol+U, an HSE06 relaxation, and the couplings in HSE06 and then in the three other methods, in VASP (145 atoms): 5,591 s on 16 vCPUs (AMD EPYC)."]}